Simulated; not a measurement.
{"formula": "CaZnGe2O6", "space_group": "C2/c", "property": "electric field gradients and quadrupole couplings", "method": {"name": "r²SCAN", "program": "dft", "known_error": "In our tests on 74 crystals, 83 quadrupole couplings of various elements lay typically 10% from the measured ones, and within 25% four times in five, though small ones can be far off."}, "notes": ["The gradients are for atoms at rest. Vzz is the tensor's principal value of largest size. A coupling is the size of eQVzz/h, for the isotope's tabulated quadrupole moment Q (Stone, IAEA, INDC(NDS)-0833, 2021). A site's number counts its element's sites in the structure's order.", "The remaining notes are on the crystal's structure and ground state.", "The gap in r²SCAN is typically 20 to 30% too narrow, by our tests."], "structure": {"cell": {"a": 10.172, "b": 8.956, "c": 5.434, "beta": 105.24}, "sites": [["Ca", "4e", 0, 0.1957, 0.25], ["Zn", "4e", 0, 0.5915, 0.25], ["Ge", "8f", 0.2157, 0.0985, 0.7734], ["O", "8f", 0.1085, 0.4076, 0.1342], ["O", "8f", 0.1371, 0.2629, 0.6562], ["O", "8f", 0.1413, 0.0297, 0.0158]], "relaxed_in": "r²SCAN", "starting_structure": "a measured one from the Crystallography Open Database"}, "values": {"sites": {"Ca": {"Vzz_1e21_V_per_m2": 3.01, "asymmetry": 0.7, "isotope": "43Ca", "quadrupole_coupling_size_MHz": 2.97, "highest_NQR_line_MHz": 0.603}, "Zn": {"Vzz_1e21_V_per_m2": -0.76, "asymmetry": 0.77, "Vzz_axis": "towards a neighbouring O", "isotope": "67Zn", "quadrupole_coupling_size_MHz": 2.23, "highest_NQR_line_MHz": 0.613}, "Ge": {"Vzz_1e21_V_per_m2": -11.2, "asymmetry": 0.62, "isotope": "73Ge", "quadrupole_coupling_size_MHz": 53.0, "highest_NQR_line_MHz": 8.56}, "O1": {"Vzz_1e21_V_per_m2": 9.83, "asymmetry": 0.28, "isotope": "17O", "quadrupole_coupling_size_MHz": 6.08, "highest_NQR_line_MHz": 1.8}, "O2": {"Vzz_1e21_V_per_m2": 10.4, "asymmetry": 0.18, "isotope": "17O", "quadrupole_coupling_size_MHz": 6.46, "highest_NQR_line_MHz": 1.92}, "O3": {"Vzz_1e21_V_per_m2": 9.82, "asymmetry": 0.59, "isotope": "17O", "quadrupole_coupling_size_MHz": 6.08, "highest_NQR_line_MHz": 1.72}}}, "ground_state": {"method": "r²SCAN", "program": "dft", "energy_above_hull_meV_per_atom": 10, "magnetic_order": "none"}, "run_times": {"this_property": ["r²SCAN single point with electric field gradients (20 atoms, 180 k-points): 5 s on 16 vCPUs (AMD EPYC)."]}}